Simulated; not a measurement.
{"formula": "YPSe2S2", "space_group": "P-1", "property": "electric field gradients and quadrupole couplings", "method": {"name": "r²SCAN+rVV10", "program": "dft", "known_error": "In our tests on 74 crystals, 83 quadrupole couplings of various elements lay typically 10% from the measured ones, and within 25% four times in five, though small ones can be far off."}, "notes": ["The gradients are for atoms at rest. Vzz is the tensor's principal value of largest size. A coupling is the size of eQVzz/h, for the isotope's tabulated quadrupole moment Q (Stone, IAEA, INDC(NDS)-0833, 2021). A site's number counts its element's sites in the structure's order.", "The remaining notes are on the crystal's structure and ground state.", "The gap in r²SCAN+rVV10 is typically 20 to 30% too narrow, by our tests."], "caution": "Some of these results are doubtful; see the notes after them.", "structure": {"cell": {"a": 6.588, "b": 6.807, "c": 7.045, "alpha": 83.43, "beta": 87.92, "gamma": 81.14}, "sites": [["Y", "2i", 0.2125, 0.1965, 0.0688], ["P", "2i", 0.311, 0.7741, 0.7986], ["Se", "2i", 0.0827, 0.047, 0.7298], ["Se", "2i", 0.1228, 0.5377, 0.7613], ["S", "2i", 0.3917, 0.7741, 0.0797], ["S", "2i", 0.4368, 0.2481, 0.3703]], "relaxed_in": "r²SCAN+rVV10", "starting_structure": "a calculated one from the Open Quantum Materials Database"}, "values": {"sites": {"Y": {"Vzz_1e21_V_per_m2": 3.03, "asymmetry": 0.93}, "P": {"Vzz_1e21_V_per_m2": -1.75, "asymmetry": 0.39}, "Se1": {"Vzz_1e21_V_per_m2": 41.5, "asymmetry": 0.1}, "Se2": {"Vzz_1e21_V_per_m2": 43.0, "asymmetry": 0.04}, "S1": {"Vzz_1e21_V_per_m2": 17.3, "asymmetry": 0.07, "Vzz_axis": "towards a neighbouring P", "isotope": "33S", "quadrupole_coupling_size_MHz": 29.0, "highest_NQR_line_MHz": 14.5}, "S2": {"Vzz_1e21_V_per_m2": 18.0, "asymmetry": 0.08, "Vzz_axis": "towards a neighbouring P", "isotope": "33S", "quadrupole_coupling_size_MHz": 30.2, "highest_NQR_line_MHz": 15.1}}}, "ground_state": {"method": "r²SCAN+rVV10", "program": "dft", "energy_above_hull_meV_per_atom": 22, "magnetic_order": "none"}, "notes_on_the_results": {"notes": ["By Löwdin's projections, S1's p orbital along the axis of Vzz holds 1.20 electrons, and the two across it 1.69 each on average; S2's p orbital along the axis of Vzz holds 1.16 electrons, and the two across it 1.69 each on average. These counts move charge from anions to cations, so they compare only between sites with like neighbours, and to about 0.03 electron. In our tests such counts followed large changes of a gradient, but not always those of about 10%.", "Where the asymmetry is near 1, Vzz's sign and axis say little.", "The remaining notes are on the crystal's structure and ground state.", "Another structure of this formula, one from OQMD in space group P-1 too but with its atoms arranged differently, lies 17 meV per atom below the crystal."]}, "run_times": {"this_property": ["r²SCAN+rVV10 single point with electric field gradients (12 atoms, 140 k-points): 8 s on 16 vCPUs (AMD EPYC).", "r²SCAN+rVV10 single point (12 atoms, 140 k-points): 17 s on 16 vCPUs (AMD EPYC).", "Together these used 6.7 vCPU-minutes."]}}